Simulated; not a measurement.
{"title": "Selective deposition: binding and first reactions of Ta(NtBu)(NMe₂)₃ [(tert-butylimido)tris(dimethylamido)tantalum] on bare Cu(111)", "notation": "A star marks what is bound to the surface. NtBu is tert-butylimido and NMe₂ is dimethylamido.", "series": [{"series": "Selective deposition: Ta(NtBu)(NMe₂)₃ [(tert-butylimido)tris(dimethylamido)tantalum] on each surface", "what_changes": "the surface"}, {"series": "Selective deposition: each precursor on bare Cu(111)", "what_changes": "the precursor"}], "method": {"slab": "The slab was cut from the bulk crystal, with 4 atomic layers. The lowest 2 are held at the bulk's places. Its pattern was then repeated in a wider cell. For this record DFT relaxed all but the 54 held atoms of the slab's 108 (Cu₁₀₈), in a periodic cell of 13.08 by 13.08 Å at 120° (1.48 nm²) that is 30 Å high.", "dft": "Plane-wave PAW DFT, with a cutoff of 510 eV (around which the plane waves fade out), a 3×3 mesh of k-points shifted from Γ by 0.5 and 0.5 of a step, Gaussian smearing of 0.2 eV and a dipole correction. Each gas is one molecule in a box, at the same cutoff. Structures were converged on r²SCAN+rVV10's own forces, to 0.03 eV/Å unless a doubt says otherwise, by our optimiser, in which a learned potential only chooses the next point. Each energy is then a single point with a search for lower electronic states, magnetic ones included. The values in optB88-vdW, rev-vdW-DF2 and RPBE are such single points on r²SCAN+rVV10's structures, and not those methods' own minima or saddles. RPBE has no dispersion term, so can put a state that dispersion binds, as it does a large adsorbed molecule, far too high.", "search_for_poses": "Poses of the whole molecule were proposed by the learned potential PET-MAD-S 1.6.0 and another learned potential, from 240 starts and by brief heating. DFT relaxed 6 of the lowest. The bound state is the lowest that stayed whole, of those and of the reactions' own starts, and a lower one may exist.", "search_for_reactions": "The sorts of reaction were chosen by rule, from the molecule's groups and the face's sites. Each was searched with the potential PET-MAD (PET-MAD-S 1.6, learned from r²SCAN without spin), with D3(BJ) added, from many docked starts at a few sites of each kind and from the lowest poses, by climbing from half-made bonds and by driving them. DFT followed the likeliest paths of the likeliest sorts, going by their tops and by how firmly their products are held. A product is its own path's, and a lower one may lie at another site. A saddle has a negative curvature in DFT, and was followed down on both sides. No barrier was searched for between the gas, the bound state and a path's own start. A lower path, or another reaction altogether, may exist.", "warnings": "The optimiser's points go through the program's interface for dynamics, which can warn of a trajectory's energy whenever the search jumps to an unrelated structure. A real change of electronic state at a given structure shows against its single point, and is then listed as a doubt.", "states": "All of these are r²SCAN+rVV10's, unless a key names another method. An atom's number is its place in the cell, and a bonded neighbour is any atom within about 1.3 times the sum of the covalent radii, which at a saddle can be a mere contact. Energies count from the surface before the step, with any arriving gas far away. An imaginary wavenumber is from DFT's curvature along a direction that the optimiser's model gave, so its size is a lower limit. Where a molecule has no bound empty level, its LUMO is a state of its box. A d band's centre is taken from 10 eV below the Fermi level to 5 eV above. The dipole is the whole cell's, and is positive where its positive end is on top. Lists of vibrations hold the other atoms still, and so can give a smaller imaginary one. Positions are those of the molecule and the atoms that hold it, with the vacuum along +z."}, "known_errors": ["This method's transition states missed our check against measurements: r²SCAN+rVV10 put 18 of 19, mostly of small molecules on silicon and metals, lower against the gas than experiments do, and was off by 0.38 eV on average (76% of their mean size, or 3.7 decades in a rate at 250 °C), and rev-vdW-DF2 by 0.30 eV (59%). A second check judged r²SCAN+rVV10's mean errors by pass marks that we fixed beforehand. Its measurements are mostly of small molecules, and its desorptions mostly of weakly bound ones, near 200 K. The 55 free-energy barriers to desorption from metals were 22% off, mostly too high, which passes, but is no better than guessing one value for all (rev-vdW-DF2 was 30% off, mostly too low, and misses). Without Au and Ag r²SCAN+rVV10's error is 32%, which would miss. The 31 on bare oxides and graphite were 18% off, which passes (rev-vdW-DF2 was 29% off, and misses). The 20 prefactors of desorption were 1.5 decades off, mostly too high, which only just passes, but is no better than guessing one value for all. The 16 free-energy barriers to a first reaction on metals were 26% off, mostly too low, which misses (rev-vdW-DF2 was 26% off, mostly too low, and misses). The 14 free-energy barriers to a layer's decomposition on metals were 51% off, mostly too high, which misses, and is no better than guessing one value for all (rev-vdW-DF2 was 50% off, and misses). The worst was four times too high, in a perfect layer that left its fragments no free site, and 3 more layers gave no value. The 10 chances that a precursor reacts at a collision were 4.2 decades off, too high in 8, which misses, and is no better than guessing one value for all (rev-vdW-DF2 was 4.0 decades off, too high in 8, and misses). About half of those references are our estimates from the dose that saturates a face, whereas the calculation is for its best site. The 12 chances that H₂ or CH₄ reacts at a collision with a metal were 1.6 decades off, too high in 12, which passes (rev-vdW-DF2 was 1.0 decades off, too high in 10, and passes). The 43 full layers' densities were 27% off, which misses. On metals the outcome was right for 42 of 43 molecules that react on heating, and 18 of 27 that leave whole, which misses. Another 5 of its slowest cases hadn't ended. No rate was checked for a precursor of Mo, Ru or Hf, on a native oxide, or for any precursor on a layer.", "In r²SCAN+rVV10, 39 bound states moved by 0.02 eV on average (1% of the binding), and by 0.2 eV at most. The tops of 34 fastest reactions moved by 0.11 eV (11% of the barrier): four were lower by 0.1 to 0.5 eV, and three were higher, the worst by 0.8 and 1.2 eV. Once a slower reaction's top fell by 0.5 eV, which made it the fastest. Both searches share their potentials and their rules for sites, so they can miss the same path.", "Outside the rates, energies are electronic ones, extrapolated to no smearing, with no zero-point, thermal or entropy terms and no spin–orbit coupling. They hold for this slab and coverage, and the slab's size wasn't varied for this case.", "The face is one ideal slab, without steps, defects or impurities other than any that its description names, and it carries one such molecule in each cell.", "These are calculated steps on ideal slabs, and no forecast of whether or where a film grows, even where the methods agree. A rule that we built on such steps called 22 of 50 published cases of selective deposition rightly (44%), where always saying “no selectivity” gets 25."], "binding": {"value": {"quantity": "adsorption energy, which is negative where it binds. With its sign turned it's the barrier to desorption, if none lies in the way of adsorption", "eV": {"r²SCAN+rVV10": -2.03, "optB88-vdW": -1.61, "rev-vdW-DF2": -1.4, "RPBE": 1.54}, "agreement": "The slab's 3 methods with dispersion agree on the sign, and span 0.63 eV, or 31% of r²SCAN+rVV10's value. RPBE, without dispersion, has the opposite sign to r²SCAN+rVV10."}, "relaxed_poses_above_the_lowest_in_r²SCAN+rVV10_eV": "0.00, 0.00, 0.13, 0.13, 0.27, 0.29. These are the relaxations' own energies, before any search for a lower magnetic state.", "held_by": "2 bonds between its N and the face's Cu and 4 bonds between its Ta and the face's Cu", "shortest_distances_Å": {"its N to the face's Cu": 2.03, "its Ta to the face's Cu": 2.85}, "its_most_stretched_bond": "Ta–N, by 12%", "states": {"the surface alone": {"bonded_neighbours_Å": {"Cu83": "9 Cu at 2.50 to 2.52", "Cu90": "9 Cu at 2.50 to 2.52"}, "bader_charges_e": {"Cu83": -0.03, "Cu90": -0.03}, "work_function_eV": 4.94, "d_band_centres_from_the_fermi_level_eV": {"Cu83": -2.64, "Cu90": -2.64}, "dipole_e_Å": 0.01}, "the free molecule": {"bonded_neighbours_Å": {"Ta109": "N114 1.78, N134 1.98, N143 2.00, N125 2.00", "N125": "C126 1.45, C124 1.45, Ta109 2.00", "N134": "C135 1.45, C133 1.45, Ta109 1.98"}, "bader_charges_e": {"Ta109": 2.5, "N125": -1.26, "N134": -1.24}, "homo_lumo_gap_eV": {"r²SCAN+rVV10": 4.19}}, "the bound molecule": {"bonded_neighbours_Å": {"Cu83": "N134 2.04, 9 Cu at 2.51 to 2.66, Ta109 3.19", "Cu90": "N125 2.03, 9 Cu at 2.50 to 2.66, Ta109 3.18", "Ta109": "N114 1.77, N143 1.98, N125 2.22, N134 2.22, Cu103 2.85, Cu86 2.98, Cu90 3.18, Cu83 3.19", "N125": "C124 1.47, C126 1.47, Cu90 2.03, Ta109 2.22", "N134": "C133 1.47, C135 1.47, Cu83 2.04, Ta109 2.22"}, "bader_charges_e": {"Cu83": 0.19, "Cu90": 0.19, "Ta109": 2.36, "N125": -1.19, "N134": -1.19, "sum over the atoms from the gas": 0.03}, "work_function_eV": 3.73, "dipole_e_Å": 1.0}}, "vibrations": {"method": "r²SCAN+rVV10, harmonic, with imaginary wavenumbers written as negative", "moving_atoms": "C10H27N4Ta", "zero_point_energy_less_the_reactants_eV": 0.07, "wavenumbers_per_cm": [3153, 3113, 3112, 3097, 3097, 3095, 3093, 3072, 3066, 3030, 3028, 3022, 3013, 3011, 2992, 2985, 2981, 2975, 2974, 2969, 2967, 2953, 2940, 2916, 2915, 2914, 2913, 1508, 1507, 1491, 1491, 1487, 1485, 1478, 1478, 1475, 1470, 1469, 1465, 1465, 1462, 1454, 1451, 1449, 1444, 1439, 1438, 1437, 1425, 1412, 1412, 1399, 1367, 1366, 1277, 1243, 1226, 1224, 1222, 1220, 1167, 1165, 1147, 1143, 1143, 1129, 1128, 1099, 1098, 1092, 1066, 1040, 1040, 1038, 1035, 957, 948, 920, 917, 915, 915, 811, 567, 545, 519, 512, 498, 488, 443, 440, 383, 380, 375, 374, 362, 356, 341, 329, 323, 320, 313, 290, 275, 265, 252, 251, 235, 226, 220, 208, 206, 194, 190, 186, 149, 147, 122, 110, 108, 72, 67, 51, 42, 38, 31, 26]}, "positions_Å": "Cu83 5.11 13.82 12.37; Cu90 7.25 10.10 12.37; Ta109 6.03 11.87 14.72; C110 3.68 10.50 17.64; C111 3.51 10.43 16.11; C112 3.42 8.96 15.69; C113 2.20 11.13 15.73; N114 4.64 11.08 15.48; H115 4.60 10.00 17.94; H116 2.84 10.01 18.13; H117 3.72 11.54 17.97; H118 2.51 8.52 16.09; H119 4.27 8.39 16.05; H120 3.38 8.88 14.60; H121 2.09 11.16 14.64; H122 1.35 10.58 16.14; H123 2.17 12.15 16.11; C124 8.71 10.22 14.90; N125 7.33 10.10 14.41; C126 6.80 8.85 14.95; H127 9.21 11.10 14.50; H128 8.71 10.28 16.00; H129 9.31 9.34 14.61; H130 5.80 8.65 14.56; H131 6.73 8.90 16.05; H132 7.45 8.00 14.69; C133 5.98 15.01 14.90; N134 5.17 13.89 14.40; C135 3.83 14.07 14.96; H136 6.05 14.98 15.99; H137 5.54 15.97 14.60; H138 7.00 14.98 14.49; H139 3.85 13.98 16.06; H140 3.43 15.07 14.71; H141 3.14 13.32 14.57; C142 6.91 12.37 17.68; N143 7.12 12.49 16.26; C144 8.36 13.19 15.95; H145 5.98 11.85 17.89; H146 7.74 11.83 18.16; H147 6.87 13.37 18.15; H148 8.52 13.28 14.87; H149 8.34 14.21 16.37; H150 9.22 12.66 16.37"}, "reactions": [{"sort": "scission of one of its C–H bonds", "equation": "Ta(NtBu)(NMe₂)₃ → C₁₀H₂₆N₄Ta* + H*, by C–H scission", "reacting_bonds": {"where_the_path's_search_began": "at a C bonded to three H and one N, with the molecule's H brought to a Cu atom bonded to nine Cu, and its C to a Cu atom bonded to nine Cu", "bonds_to_break": ["C135–H139"], "pairs_that_the_search_drew_together": ["H139–Cu86", "C135–Cu103"]}, "outcome": "One saddle was found on the path. The product has a lower form, which a learned potential found and DFT relaxed, and the way to it wasn't calculated. The reaction energy is that form's.", "values": [{"quantity": "barrier, from the bound molecule to the highest saddle", "eV": {"r²SCAN+rVV10": 1.02, "optB88-vdW": 1.01, "rev-vdW-DF2": 0.96, "RPBE": 0.82}, "agreement": "The slab's 3 methods with dispersion span 0.06 eV, or 6% of r²SCAN+rVV10's value."}, {"quantity": "energy of the highest saddle, from the reactants apart", "eV": {"r²SCAN+rVV10": -1.01, "optB88-vdW": -0.61, "rev-vdW-DF2": -0.44, "RPBE": 2.36}, "agreement": "The slab's 3 methods with dispersion agree on the sign, and span 0.57 eV, or 56% of r²SCAN+rVV10's value. RPBE, without dispersion, has the opposite sign to r²SCAN+rVV10."}, {"quantity": "reaction energy with all the products on the surface, from the reactants apart", "eV": {"r²SCAN+rVV10": -1.63, "optB88-vdW": -0.92, "rev-vdW-DF2": -0.84, "RPBE": 2.18}, "agreement": "The slab's 3 methods with dispersion agree on the sign, and span 0.79 eV, or 48% of r²SCAN+rVV10's value. RPBE, without dispersion, has the opposite sign to r²SCAN+rVV10."}], "states": [{"state": "the path's start", "is": "a minimum", "energy_eV": -2.03, "lengths_Å": {"C135–H139": 1.1, "H139–Cu86": 3.6, "C135–Cu103": 2.91}, "bonded_neighbours_Å": {"Cu86": "9 Cu at 2.47 to 2.57", "Cu103": "N134 2.04, 9 Cu at 2.50 to 2.66, Ta109 3.19", "C135": "H140 1.09, H141 1.10, H139 1.10, N134 1.47", "H139": "C135 1.10"}, "bader_charges_e": {"Cu86": -0.01, "Cu103": 0.19, "C135": 0.35, "H139": -0.02, "sum over the atoms from the gas": 0.03}, "work_function_eV": 3.73, "dipole_e_Å": 1.0, "other_bonds_since_the_reactants": "Cu83–Ta109, Cu94–Ta109, Cu94–N125, Cu98–Ta109, Cu103–Ta109 and Cu103–N134 formed"}, {"state": "the saddle", "is": "a saddle", "energy_eV": -1.01, "lengths_Å": {"C135–H139": 1.56, "H139–Cu86": 1.86, "C135–Cu103": 2.91}, "imaginary_wavenumber_per_cm": 728, "bonded_neighbours_Å": {"Cu86": "9 Cu at 2.50 to 2.55", "Cu103": "9 Cu at 2.48 to 2.55", "C135": "H140 1.08, H141 1.09, N134 1.33", "H139": "Cu90 1.76"}, "bader_charges_e": {"Cu86": 0.05, "Cu103": 0.1, "C135": 0.56, "H139": -0.2, "sum over the atoms from the gas": 0.1}, "work_function_eV": 3.62, "dipole_e_Å": 1.09, "other_bonds_since_the_reactants": "Cu83–Ta109, Cu90–H139, Cu94–Ta109, Cu94–N125 and Cu98–Ta109 formed"}, {"state": "the path's end", "is": "a minimum", "energy_eV": -1.44, "lengths_Å": {"C135–H139": 3.6, "H139–Cu86": 1.73, "C135–Cu103": 3.25}, "bonded_neighbours_Å": {"Cu86": "H139 1.73, 9 Cu at 2.51 to 2.55", "Cu103": "H139 1.73, 9 Cu at 2.50 to 2.56", "C135": "H140 1.08, H141 1.09, N134 1.29", "H139": "Cu90 1.71, Cu86 1.73, Cu103 1.73"}, "bader_charges_e": {"Cu86": 0.08, "Cu103": 0.08, "C135": 0.66, "H139": -0.31, "sum over the atoms from the gas": 0.14}, "work_function_eV": 3.53, "dipole_e_Å": 1.16, "other_bonds_since_the_reactants": "Cu90–H139, Cu94–Ta109, Cu94–N125, Cu98–Ta109 and Cu103–H139 formed"}, {"state": "the settled product", "bonded_neighbours_Å": {"Cu86": "9 Cu at 2.49 to 2.53", "Cu103": "9 Cu at 2.48 to 2.55", "C135": "H141 1.10, H140 1.10, N134 1.41, Cu102 2.24, Cu101 2.31, Cu97 2.32", "H139": "Cu108 1.73, Cu90 1.73, Cu106 1.73"}, "bader_charges_e": {"Cu86": -0.04, "Cu103": 0.0, "C135": 0.14, "H139": -0.3}, "work_function_eV": 3.64, "dipole_e_Å": 1.07}], "vibrations_at_its_top": {"method": "r²SCAN+rVV10, harmonic, with imaginary wavenumbers written as negative", "moving_atoms": "C10H27N4Ta", "zero_point_energy_less_the_reactants_eV": -0.13, "wavenumbers_per_cm": [3206, 3142, 3111, 3104, 3098, 3094, 3090, 3072, 3067, 3059, 3042, 3037, 3035, 3015, 3013, 3004, 2989, 2987, 2983, 2968, 2965, 2962, 2949, 2934, 2906, 2901, 1513, 1508, 1507, 1491, 1489, 1488, 1481, 1480, 1475, 1475, 1471, 1466, 1463, 1458, 1456, 1450, 1449, 1440, 1437, 1426, 1422, 1411, 1398, 1384, 1367, 1365, 1277, 1258, 1250, 1227, 1224, 1223, 1218, 1172, 1167, 1144, 1141, 1130, 1115, 1100, 1096, 1091, 1068, 1041, 1039, 1035, 1023, 964, 955, 949, 922, 916, 915, 838, 811, 567, 557, 542, 528, 521, 506, 499, 435, 381, 377, 370, 363, 351, 340, 332, 316, 312, 300, 293, 277, 272, 263, 250, 248, 232, 219, 206, 202, 196, 193, 182, 158, 145, 126, 116, 105, 100, 67, 56, 48, 34, 34, 30, 20, -736]}, "positions_Å": {"the saddle": "Cu83 -1.47 2.53 12.15; Cu86 0.74 1.25 12.14; Cu90 0.72 -1.26 12.15; Cu94 -3.65 3.77 12.39; Cu98 -3.61 1.26 12.18; Cu103 -1.46 0.01 12.15; Ta109 -2.55 2.29 14.85; C110 -0.35 3.91 17.74; C111 -0.12 3.88 16.22; C112 -0.02 5.32 15.70; C113 1.20 3.16 15.93; N114 -1.22 3.18 15.59; H115 -1.29 4.42 17.97; H116 0.46 4.45 18.23; H117 -0.39 2.90 18.14; H118 0.88 5.80 16.09; H119 -0.88 5.91 16.00; H120 0.05 5.32 14.60; H121 1.37 3.08 14.85; H122 2.04 3.73 16.35; H123 1.21 2.16 16.37; C124 -5.26 3.83 14.87; N125 -3.88 3.97 14.42; C126 -3.41 5.27 14.92; H127 -5.72 2.91 14.49; H128 -5.31 3.82 15.97; H129 -5.88 4.67 14.51; H130 -3.39 5.28 16.02; H131 -4.09 6.08 14.59; H132 -2.41 5.49 14.55; C133 -2.33 -0.91 15.23; N134 -1.59 0.31 14.93; C135 -0.27 0.15 14.79; H136 -3.29 -0.94 14.71; H137 -2.52 -0.98 16.31; H138 -1.77 -1.80 14.92; H139 0.13 -0.07 13.30; H140 0.34 1.04 14.85; H141 0.19 -0.77 15.13; C142 -3.54 1.85 17.78; N143 -3.69 1.69 16.36; C144 -4.86 0.90 16.02; H145 -2.67 2.46 18.00; H146 -4.43 2.33 18.22; H147 -3.42 0.88 18.28; H148 -4.95 0.76 14.93; H149 -4.82 -0.09 16.47; H150 -5.79 1.39 16.36", "the settled product": "Cu86 0.73 1.26 12.13; Cu90 0.73 -1.27 12.17; Cu94 -3.65 3.75 12.39; Cu97 -5.81 0.06 12.29; Cu101 -5.80 -2.51 12.19; Cu102 -3.64 -1.28 12.16; Cu103 -1.46 0.02 12.12; Cu106 -1.44 -2.53 12.16; Cu108 0.72 -3.78 12.16; Ta109 -4.56 1.80 14.67; C110 -2.86 -0.82 17.06; C111 -2.23 0.38 16.34; C112 -1.63 1.34 17.38; C113 -1.12 -0.10 15.40; N114 -3.24 1.07 15.58; H115 -3.67 -0.48 17.72; H116 -2.12 -1.34 17.65; H117 -3.29 -1.52 16.33; H118 -0.91 0.81 18.01; H119 -2.41 1.75 18.03; H120 -1.12 2.17 16.89; H121 -0.67 0.74 14.87; H122 -0.33 -0.62 15.96; H123 -1.52 -0.79 14.66; C124 -4.55 4.91 14.93; N125 -3.71 3.81 14.44; C126 -2.37 4.00 15.01; H127 -5.55 4.87 14.51; H128 -4.63 4.86 16.03; H129 -4.11 5.88 14.66; H130 -2.41 3.99 16.11; H131 -1.95 4.97 14.69; H132 -1.69 3.21 14.68; C133 -6.92 -0.37 15.00; N134 -5.65 -0.11 14.31; C135 -4.97 -1.30 13.97; H136 -7.58 0.49 14.93; H137 -6.72 -0.59 16.05; H138 -7.44 -1.23 14.55; H139 0.01 -2.53 13.11; H140 -3.89 -1.26 14.21; H141 -5.42 -2.21 14.39; C142 -5.73 2.13 17.52; N143 -5.83 2.32 16.09; C144 -7.08 2.97 15.72; H145 -6.56 1.50 17.89; H146 -4.79 1.65 17.77; H147 -5.80 3.09 18.04; H148 -7.17 3.07 14.63; H149 -7.94 2.39 16.07; H150 -7.14 3.97 16.16"}}, {"sort": "scission of its Ta–NMe₂ bond", "equation": "Ta(NtBu)(NMe₂)₃ → Ta(NtBu)(NMe₂)₂* + NMe₂*", "reacting_bonds": {"where_the_path's_search_began": "with only the ligand brought to a Cu atom bonded to nine Cu", "bonds_to_break": ["Ta109–N125"], "pairs_that_the_search_drew_together": ["N125–Cu82"]}, "outcome": "One saddle was found on the path. The product has a lower form, which a learned potential found and DFT relaxed, and the way to it wasn't calculated. The reaction energy is that form's.", "values": [{"quantity": "barrier, from the bound molecule to the highest saddle", "eV": {"r²SCAN+rVV10": 0.64, "optB88-vdW": 0.65, "rev-vdW-DF2": 0.64, "RPBE": 0.65}, "agreement": "The slab's 3 methods with dispersion span 0.01 eV, or 2% of r²SCAN+rVV10's value."}, {"quantity": "energy of the highest saddle, from the reactants apart", "eV": {"r²SCAN+rVV10": -1.39, "optB88-vdW": -0.97, "rev-vdW-DF2": -0.77, "RPBE": 2.19}, "agreement": "The slab's 3 methods with dispersion agree on the sign, and span 0.62 eV, or 45% of r²SCAN+rVV10's value. RPBE, without dispersion, has the opposite sign to r²SCAN+rVV10."}, {"quantity": "reaction energy with all the products on the surface, from the reactants apart", "eV": {"r²SCAN+rVV10": -1.89, "optB88-vdW": -1.5, "rev-vdW-DF2": -1.3, "RPBE": 1.34}, "agreement": "The slab's 3 methods with dispersion agree on the sign, and span 0.59 eV, or 31% of r²SCAN+rVV10's value. RPBE, without dispersion, has the opposite sign to r²SCAN+rVV10."}], "states": [{"state": "the saddle", "is": "a saddle", "energy_eV": -1.39, "lengths_Å": {"Ta109–N125": 2.96, "N125–Cu82": 1.98}, "imaginary_wavenumber_per_cm": 179, "bonded_neighbours_Å": {"Cu82": "N125 1.98, 9 Cu at 2.49 to 2.70, Ta109 2.96", "Ta109": "N114 1.77, N134 1.98, N143 2.11, Cu84 2.78, Cu83 2.79, Cu82 2.96, Cu86 3.11", "N125": "C124 1.46, C126 1.46, Cu82 1.98"}, "bader_charges_e": {"Cu82": 0.16, "Ta109": 2.25, "N125": -1.14, "sum over the atoms from the gas": 0.0}, "work_function_eV": 3.68, "dipole_e_Å": 1.04, "other_bonds_since_the_reactants": "Cu83–Ta109, Cu84–Ta109, Cu86–Ta109 and Cu86–N143 formed"}, {"state": "the settled product", "bonded_neighbours_Å": {"Cu82": "N125 2.01, 9 Cu at 2.52 to 2.61", "Ta109": "N114 1.78, N134 1.98, N143 1.99, Cu86 2.62, Cu90 2.94, Cu103 2.94", "N125": "C124 1.46, C126 1.46, Cu82 2.01, Cu100 2.01"}, "bader_charges_e": {"Cu82": 0.19, "Ta109": 2.22, "N125": -1.09}, "work_function_eV": 3.72, "dipole_e_Å": 1.01}]}], "other_sorts_that_were_searched": [{"sort": "scission of its Ta–NtBu bond", "equation": "Ta(NtBu)(NMe₂)₃ → Ta(NMe₂)₃* + NtBu*", "outcome": "The potential ranked it behind those above, so DFT didn't follow it."}], "rates": {"about": "Rates are by transition-state theory, from each named method's energies on r²SCAN+rVV10's structures, with a value for each temperature. The spread is the range of the methods' logarithms. rev-vdW-DF2 and optB88-vdW are close kin, so their agreement shows little. Gases are ideal, with their translation, rigid rotation, symmetry number and spin. Calculated vibrations are r²SCAN+rVV10's harmonic ones, of the whole molecule and of the surface's light atoms that it engages. A small imaginary one counts as real, and any under 50 cm⁻¹ is raised to that. Every site is taken to cover 0.2 nm², to match the calculated one, to ignore its neighbours and to trap each molecule that strikes it while it's empty. Desorption follows from that by detailed balance. “At once” marks a constant over kT/h, about 10¹³ s⁻¹, where this theory fails and no spread is given. A reaction's rate is how fast an unreacted site is converted for good, if that were its only reaction. A product can fall back until its by-product leaves, or until a further step uses it up, which is assumed to take a second. Only the time that a site spends unreacted is counted, so a rate can exceed that step's. An H atom that splits off an arriving molecule on a metal is assumed not to return. The rate includes the wait for a molecule, so it can't exceed the collisions, and methods that all reach that limit may still differ on the barrier. Tunnelling, other conformers and a weakly bound molecule's free gliding are left out, so the spread isn't the whole error. These are single steps on an ideal face, and not rates of growth.", "celsius": [150, 250, 350, 450], "gas_pressure_Pa": 10, "log10_collisions_with_a_site_per_second": [4.1, 4.1, 4.0, 4.0], "the_whole_molecule": {"vibrations": "calculated", "entropy_of_adsorption_J_per_mol_K_at_250_C_and_1_bar": -285, "desorption": {"log10_prefactor_per_second_at_250_C": 22.7, "arrhenius_activation_energy_eV_at_250_C": {"r²SCAN+rVV10": 1.94, "rev-vdW-DF2": 1.32, "optB88-vdW": 1.53}, "log10_rate_constant_per_second": {"r²SCAN+rVV10": [-0.5, 4.0, 7.0, 9.1], "rev-vdW-DF2": [6.9, 10.0, 12.0, "at once"], "optB88-vdW": [4.4, 7.9, 10.3, 12.0], "spread": [7.4, 6.0, 5.0, null]}}, "log10_share_of_sites_taken_if_it_did_not_react": {"r²SCAN+rVV10": [0.0, -0.3, -2.9, -5.1], "rev-vdW-DF2": [-2.8, -5.9, -8.0, -9.4], "optB88-vdW": [-0.5, -3.9, -6.3, -8.0], "spread": [2.8, 5.6, 5.1, 4.3]}}, "reactions": [{"equation": "Ta(NtBu)(NMe₂)₃ → C₁₀H₂₆N₄Ta* + H*, by C–H scission", "note": "By r²SCAN+rVV10 at 150 °C its H could return within a second, so its rate holds only if that H is carried off.", "vibrations": "calculated", "over_its_transition_state_from_the_bound_molecule": {"log10_prefactor_per_second_at_250_C": 14.1, "arrhenius_activation_energy_eV_at_250_C": {"r²SCAN+rVV10": 0.87, "rev-vdW-DF2": 0.82, "optB88-vdW": 0.86}, "log10_rate_constant_per_second": {"r²SCAN+rVV10": [3.7, 5.7, 7.0, 8.0], "rev-vdW-DF2": [4.3, 6.2, 7.5, 8.4], "optB88-vdW": [3.8, 5.8, 7.1, 8.1], "spread": [0.6, 0.5, 0.5, 0.4]}}, "log10_reverse_rate_constant_per_second": {"r²SCAN+rVV10": [5.5, 7.0, 8.0, 8.7], "rev-vdW-DF2": [8.1, 9.1, 9.8, 10.2], "optB88-vdW": [9.1, 9.9, 10.5, 10.8], "spread": [3.6, 2.9, 2.5, 2.1]}, "log10_chance_that_a_colliding_molecule_reacts_before_it_leaves": {"r²SCAN+rVV10": [0.0, 0.0, -0.3, -1.1], "rev-vdW-DF2": [-2.6, -3.8, -4.5, -5.0], "optB88-vdW": [-0.7, -2.2, -3.2, -3.9], "spread": [2.6, 3.8, 4.2, 3.9]}, "log10_rate_per_site_per_second_if_it_were_the_only_reaction": {"r²SCAN+rVV10": [3.5, 4.1, 3.8, 2.9], "rev-vdW-DF2": [1.5, 0.3, -0.5, -1.0], "optB88-vdW": [3.3, 1.9, 0.8, 0.1], "spread": [2.0, 3.8, 4.3, 3.9]}}, {"equation": "Ta(NtBu)(NMe₂)₃ → Ta(NtBu)(NMe₂)₂* + NMe₂*", "note": "By r²SCAN+rVV10 at 150 °C its product mostly falls back, so its rate rests on the assumed further step, and would be higher if that is quicker, as when its parts move apart on the metal or one of them desorbs.", "vibrations": "calculated", "over_its_transition_state_from_the_bound_molecule": {"log10_prefactor_per_second_at_250_C": 13.4, "log10_rate_constant_per_second": {"r²SCAN+rVV10": [6.0, 7.4, 8.4, 9.1], "rev-vdW-DF2": [6.0, 7.4, 8.4, 9.1], "optB88-vdW": [5.9, 7.3, 8.3, 9.0], "spread": [0.1, 0.1, 0.1, 0.1]}}, "log10_rate_per_site_per_second_if_it_were_the_only_reaction": {"r²SCAN+rVV10": [1.8, 1.7, -0.8, -2.8], "rev-vdW-DF2": [-0.7, -3.6, -5.6, -7.0], "optB88-vdW": [1.6, -1.7, -3.9, -5.6], "spread": [2.5, 5.3, 4.8, 4.2]}}]}, "run_times": ["placing of the adsorbate's starts, by geometry alone: 11 s on 4 vCPUs (Intel Xeon).", "relaxations with a learned potential, and not DFT, 2 runs (150 atoms): 1 to 68 s each on one shared H100.", "anneals by molecular dynamics, and relaxations with a learned potential, and not DFT, 3 runs (150 atoms): 39 to 89 s each on one shared H100.", "search for poses with the learned potential PET-MAD-S 1.6.0 and D3 (150 atoms): 1,488 s on 16 vCPUs (Intel Xeon).", "r²SCAN+rVV10 relaxation, with the learned potential PET-MAD choosing the steps, 9 runs (108 to 150 atoms): 86 to 1,873 s each on 32 vCPUs (AMD EPYC, Intel Xeon).", "r²SCAN+rVV10 single point, with a search for lower electronic states, 10 runs (108 to 150 atoms): 971 to 3,123 s each on 32 vCPUs (AMD EPYC, Intel Xeon).", "r²SCAN+rVV10 relaxation of a molecule in the DFT code, with the learned potential PET-MAD choosing the steps (42 atoms): 210 s on 16 vCPUs (AMD EPYC).", "r²SCAN+rVV10 single point of a molecule in the DFT code, with a search for lower electronic states (42 atoms): 53 s on 16 vCPUs (AMD EPYC).", "search for the step's paths with the learned potential PET-MAD and D3(BJ), 3 runs (150 atoms): 4,041 to 7,296 s each on 16 vCPUs (AMD EPYC, Intel Xeon).", "r²SCAN+rVV10 search for saddles and their ends in the DFT code, with the learned potential PET-MAD choosing the steps, 2 runs (150 atoms): 4,937 to 14,455 s each on 32 vCPUs (AMD EPYC, Intel Xeon).", "rev-vdW-DF2 single point, with a search for lower electronic states, 4 runs (108 to 150 atoms): 496 to 1,084 s each on 32 vCPUs (AMD EPYC, Intel Xeon).", "optB88-vdW single point, with a search for lower electronic states, 4 runs (108 to 150 atoms): 273 to 1,479 s each on 32 vCPUs (AMD EPYC, Intel Xeon).", "RPBE single point, with a search for lower electronic states, 4 runs (108 to 150 atoms): 589 to 1,366 s each on 32 vCPUs (AMD EPYC, Intel Xeon).", "rev-vdW-DF2 single point of a molecule in the DFT code, with a search for lower electronic states (42 atoms): 107 s on 16 vCPUs (Intel Xeon).", "optB88-vdW single point of a molecule in the DFT code, with a search for lower electronic states (42 atoms): 33 s on 16 vCPUs (AMD EPYC).", "RPBE single point of a molecule in the DFT code, with a search for lower electronic states (42 atoms): 23 s on 16 vCPUs (AMD EPYC).", "rev-vdW-DF2 single points on 3 structures in the DFT code, with a search for lower electronic states, 2 runs (150 atoms): 2,083 to 2,328 s each on 32 vCPUs (AMD EPYC).", "optB88-vdW single points on 3 structures in the DFT code, with a search for lower electronic states, 2 runs (150 atoms): 4,447 to 7,055 s each on 32 vCPUs (Intel Xeon).", "RPBE single points on 3 structures in the DFT code, with a search for lower electronic states, 2 runs (150 atoms): 1,877 to 2,121 s each on 32 vCPUs (AMD EPYC).", "r²SCAN+rVV10 force constants by finite differences in the DFT code, 17 runs (108 to 150 atoms): 261 to 30,604 s each on 32 vCPUs (AMD EPYC, Intel Xeon).", "r²SCAN+rVV10 force constants by finite differences in the DFT code (42 atoms): 2,234 s on 16 vCPUs (AMD EPYC)."]}